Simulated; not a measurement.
{"formula": "ZrO2", "space_group": "P4_2/nmc", "property": "a dopant's or impurity's charge states, levels and formation energy", "of": {"defect": "interstitial Ar"}, "series": ["Guests between the atoms in ZrO2 (P4_2/nmc)", "Ar between the atoms in different crystals"], "results": {"r²SCAN": {"method": {"name": "r²SCAN supercell at one k-point, searched from several starting structures in PBEsol, corrected for its size, and set against HSE06's band edges, with the energies of the states that are stable or nearly so from a larger supercell of 144 atoms", "program": "VASP 6.6.1 for the supercells and the alignment of the band edges, and our DFT code for the host's permittivities, gap in HSE06 and competing phases, with our own scripts for the search, the relaxations and the size correction", "known_error": "As it's run here, against 10 measured levels of interstitials (all in Si or Ge), this method was 0.08 eV off on average, or 7% of the gap (18% at worst), where guessing mid-gap is 27% off. Any that it didn't find in the gap (2) count as at its edge. That passed our mark. The tests of the method as it's run here weren't blind: the calculation, and our rules for which values count, were refined after results on those cases had been seen, though nothing was fitted to them. Formation energies were checked only for 8 interstitial 3d metals in Si, and were 0.43 eV (16%) from measured ones on average, and mostly too low.", "formation_energies": "They are VASP's, all lowered by 0.08 eV, which is our DFT code's difference from it on single points at a charge of 0, each with its own elements. That is because VASP's PAW files here are lighter."}, "values": {"host_band_gap_in_HSE06_eV": 5.71, "stable_charges": [4, 2, 0, -1], "further_charges_may_be_stable": true, "transition_levels": [{"charges": "+4/+2", "above_valence_band_eV": 1.48, "below_conduction_band_eV": 4.23}, {"charges": "+2/0", "above_valence_band_eV": 2.12, "below_conduction_band_eV": 3.59}, {"charges": "0/-1", "above_valence_band_eV": 5.15, "below_conduction_band_eV": 0.56}], "formation_energy_with_fermi_level_at_valence_band_top_eV": {"+4": 0.25, "+3": 2.22, "+2": 3.21, "+1": 6.0, "0": 7.45, "-1": 12.6}, "formation_energy_with_fermi_level_in_mid_gap_eV": 7.45, "growth_for_these_energies": {"favours_the_defect": "most", "chemical_potentials_from_elements_at_0_K_eV": {"Ar": 0.0}, "in_equilibrium_with": ["elemental Ar"]}, "unpaired_electrons": {"+4": 0, "+2": 0, "0": 0, "-1": 1}, "capture_of_a_carrier": {"charge_before": 4, "captures": "electron", "zero_phonon_line_eV": 3.74, "relaxation_energy_eV": null, "mean_phonon_energy_meV": null, "huang_rhys_factor": null, "classical_barrier_to_nonradiative_capture_eV": null, "emission_peak_if_radiative_eV": null, "emission_width_at_300_K_eV": null}}, "bader_charges": {"method": "Bader's partition of r²SCAN's density in our DFT code, on VASP's structures and spins, in units of e. They are usually much smaller than formal charges.", "by_the_cell's_charge": {"+4": {"guest": 0.01, "nearest_neighbours": [{"element": "Zr", "count": 3, "mean_charge": 2.65, "in_the_perfect_crystal": 2.7}, {"element": "O", "count": 8, "mean_charge": -1.18, "in_the_perfect_crystal": -1.35}]}, "+2": {"guest": -0.01, "nearest_neighbours": [{"element": "Zr", "count": 3, "mean_charge": 2.65, "in_the_perfect_crystal": 2.7}, {"element": "O", "count": 6, "mean_charge": -1.23, "in_the_perfect_crystal": -1.35}]}, "0": {"guest": -0.05, "nearest_neighbours": [{"element": "Zr", "count": 6, "mean_charge": 2.67, "in_the_perfect_crystal": 2.7}, {"element": "O", "count": 8, "mean_charge": -1.34, "in_the_perfect_crystal": -1.35}]}, "−1": {"guest": -0.13, "nearest_neighbours": [{"element": "Zr", "count": 6, "mean_charge": 2.6, "in_the_perfect_crystal": 2.7}, {"element": "O", "count": 8, "mean_charge": -1.35, "in_the_perfect_crystal": -1.35}]}, "−2": {"guest": -0.2, "nearest_neighbours": [{"element": "Zr", "count": 6, "mean_charge": 2.52, "in_the_perfect_crystal": 2.7}, {"element": "O", "count": 8, "mean_charge": -1.35, "in_the_perfect_crystal": -1.35}]}}}, "second_code": {"method": "Our DFT code repeated the stable states in r²SCAN as single points on VASP's structures and spins, with its own PAW files and its own energies of the elements. It then searched each for a lower electronic state, with the spin free and the atoms held. The structures, the band edges, any change in a larger supercell and any hydrogen-like estimate are taken from the first calculation, so those aren't checked.", "levels_above_valence_band": {"(+4/+2)": {"VASP_eV": 1.48, "dft_eV": 1.5, "difference_as_percent_of_the_gap": 0.4}, "(+2/0)": {"VASP_eV": 2.12, "dft_eV": 2.14, "difference_as_percent_of_the_gap": 0.5}, "(0/−1)": {"VASP_eV": 5.15, "dft_eV": 5.14, "difference_as_percent_of_the_gap": -0.2}}, "formation_energy_from_the_elements_in_mid_gap": {"VASP_eV": 7.53, "dft_eV": 7.45, "difference_as_percent": -1.1}, "search_by_charge": {"+4": "It found no state more than 0.05 eV lower.", "+2": "It found no state more than 0.05 eV lower.", "0": "It found no state more than 0.05 eV lower.", "−1": "It found no state more than 0.05 eV lower.", "−2": "It found no state more than 0.05 eV lower."}}, "g0w0": {"method": "Our DFT code ran G₀W₀ from r²SCAN, without spin–orbit coupling, on the host's own cell, with a k-mesh of 4×4×3, and on the defect's closed shells, with the supercell's 60 sites and one k-point. A closed shell's quasiparticle gives the level with the atoms held, and our own code corrects that for the cell's size, taking its charge as a point. VASP's energy of the relaxation that follows is added where an electron leaves, and subtracted where one arrives. A level that takes several electrons at once is the mean of its steps. These levels weren't converged in the cell's size or checked against measurements, and a d or f level can depend strongly on the functional from which G₀W₀ starts.", "host's_gap_eV": 6.01, "levels": {"(+4/+2)": {"r²SCAN's_level_as_percent_of_HSE06's_gap": 26, "doubt": "Our DFT code warned of this quasiparticle, or it mixes several of r²SCAN's orbitals.", "G₀W₀'s_level_above_its_valence_band_eV": 1.45, "as_percent_of_its_gap": 24, "steps": [{"from_charge": 4, "to_charge": 3, "G₀W₀'s_level_with_the_atoms_held_eV": 5.65, "r²SCAN's_relaxation_energy_eV": 3.08, "change_in_a_larger_supercell_eV": -0.18, "doubt": "With the atoms held in the first supercell, the carrier may be mixed with its band, so this relaxation energy isn't settled, and the level is less sure."}, {"from_charge": 2, "to_charge": 3, "G₀W₀'s_level_with_the_atoms_held_eV": -0.27, "r²SCAN's_relaxation_energy_eV": 0.85, "change_in_a_larger_supercell_eV": -0.08}]}, "(0/−1)": {"r²SCAN's_level_as_percent_of_HSE06's_gap": 90, "G₀W₀'s_level_above_its_valence_band_eV": 5.48, "as_percent_of_its_gap": 91, "steps": [{"from_charge": 0, "to_charge": -1, "G₀W₀'s_level_with_the_atoms_held_eV": 5.77, "r²SCAN's_relaxation_energy_eV": 0.4, "change_in_a_larger_supercell_eV": 0.1}]}}}}, "HSE06": {"method": {"name": "HSE06 supercell at one k-point, with the atoms relaxed from where r²SCAN left them after a search in PBEsol, and corrected for its size, with r²SCAN's changes of energy in a larger supercell of 144 atoms", "program": "Our DFT code, after the semilocal runs in VASP 6.6.1, with our own scripts for the search, the relaxations and the size correction", "known_error": "As it's run here, against 9 measured levels of interstitials (all in Si or Ge), this method was 0.13 eV off on average, or 12% of the gap (28% at worst), where guessing mid-gap is 26% off. Any that it didn't find in the gap (2) count as at its edge. That missed our pass mark, since it lacked over a fifth of the levels. It gave no value for 1 more. The tests of the method as it's run here weren't blind: the calculation, and our rules for which values count, were refined after results on those cases had been seen, though nothing was fitted to them."}, "values": {"host_band_gap_eV": 5.71, "stable_charges": [4, 2, 0, -1], "further_charges_may_be_stable": true, "transition_levels": [{"charges": "+4/+2", "above_valence_band_eV": 1.6, "below_conduction_band_eV": 4.11}, {"charges": "+2/0", "above_valence_band_eV": 2.26, "below_conduction_band_eV": 3.45}, {"charges": "0/-1", "above_valence_band_eV": 5.35, "below_conduction_band_eV": 0.36}], "capture_of_a_carrier": {"charge_before": -1, "captures": "hole", "zero_phonon_line_eV": 5.35, "relaxation_energy_eV": 0.45, "mean_phonon_energy_meV": 75, "huang_rhys_factor": 6.0, "classical_barrier_to_nonradiative_capture_eV": 13.36, "emission_peak_if_radiative_eV": 4.9, "emission_width_at_300_K_eV": 0.46}}}, "DD-RSH-CAM": {"method": {"name": "DD-RSH-CAM supercell at one k-point, with the atoms relaxed from where r²SCAN left them after a search in PBEsol, and corrected for its size, with r²SCAN's changes of energy in a larger supercell of 144 atoms", "program": "Our DFT code, after the semilocal runs in VASP 6.6.1, with our own scripts for the search, the relaxations and the size correction", "known_error": "As it's run here, against 9 measured levels of interstitials (all in Si or Ge), this method was 0.23 eV off on average, or 20% of the gap (54% at worst), and mostly too high, where guessing mid-gap is 26% off. Any that it didn't find in the gap (2) count as at its edge. That missed our pass mark, since it lacked over a fifth of the levels. It gave no value for 1 more. The tests of the method as it's run here weren't blind: the calculation, and our rules for which values count, were refined after results on those cases had been seen, though nothing was fitted to them."}, "values": {"host_band_gap_eV": 6.64, "stable_charges": [4, 2, 0, -1], "further_charges_may_be_stable": true, "transition_levels": [{"charges": "+4/+2", "above_valence_band_eV": 2.21, "below_conduction_band_eV": 4.43}, {"charges": "+2/0", "above_valence_band_eV": 2.91, "below_conduction_band_eV": 3.73}, {"charges": "0/-1", "above_valence_band_eV": 6.0, "below_conduction_band_eV": 0.64}], "capture_of_a_carrier": {"charge_before": -1, "captures": "hole", "zero_phonon_line_eV": 6.0, "relaxation_energy_eV": 0.46, "mean_phonon_energy_meV": 78, "huang_rhys_factor": 5.9, "classical_barrier_to_nonradiative_capture_eV": 16.66, "emission_peak_if_radiative_eV": 5.54, "emission_width_at_300_K_eV": 0.47}}}}, "agreement": "The functionals r²SCAN, HSE06 and DD-RSH-CAM agree that this defect can turn positive (a donor level) or negative (an acceptor level), and that it is stable at a charge of +4, +2, 0 and −1. A level counts here however deep it is, and needn't dope the crystal. Further charges may be stable in each. Of the levels that can be compared, (+4/+2) differs most: r²SCAN, HSE06 and DD-RSH-CAM put it 26%, 28% and 33% of the way up their gaps, and differ by 7% of the gap. These results aren't independent: the hybrids start from r²SCAN's structures and spins, or from each other's, and try no other charge, and r²SCAN takes HSE06's band edges.", "formation_energy_from_the_elements_in_mid_gap": {"about": "The guest comes from its element at 0 K, and any atom that it replaces returns to its own, so no compound limits their chemical potentials. The Fermi level is in the middle of HSE06's gap, and each method has its own lowest charge there. The elements have r²SCAN's structures and magnetic orders in each method, but for weak moments and moves worth under 0.05 eV, and any change that r²SCAN found in a larger supercell is added in each. Unless it's noted otherwise, the r²SCAN and rev-vdW-DF2 values are VASP's, shifted by our DFT code's difference from it on single points in r²SCAN. The HSE06 value comes from the same code and supercells as its levels, with no dispersion forces. The rev-vdW-DF2 value comes from single points in VASP on r²SCAN's structures and spins, at each charge within 0.5 eV of the lowest in r²SCAN. HSE06's and rev-vdW-DF2's formation energies haven't been checked against measurements.", "r²SCAN": {"program": "VASP, shifted towards our DFT code", "charge": 0, "energy_eV": 7.45}, "HSE06": {"program": "our DFT code", "charge": 0, "energy_eV": 7.47, "by_charge_with_fermi_level_at_valence_band_top_eV": {"+4": -0.24, "+2": 2.95, "0": 7.47, "−1": 12.82}}, "rev-vdW-DF2": {"program": "VASP, shifted towards our DFT code", "charge": 0, "energy_eV": 7.09}, "agreement": {"on_the_sign": "they agree", "spread_eV": 0.38, "spread_as_percent_of_the_mean_size": 5}}, "explaining_quantities": {"about": "These are for the first supercell, and the charges that came out stable, except those whose energy is only an estimate. Each functional relaxes from the last one's structure, and stops once it's predicted to gain under 8 meV more (16 in r²SCAN, after its first step), so distances may be a few hundredths of an Å off its own minimum, or still the last one's. One k-point can split bonds that should be equal, by as much as 6% for a soft centre in a narrow gap, and so a splitting of that size doesn't show a real distortion. A guest's move off its site may be false too. Orbitals are Kohn–Sham ones at the supercell's one k-point, which misses the band edges, and count from that functional's own valence-band top with no correction for the cell's charge, so they aren't transition levels. The nearest atoms needn't all be bonded.", "host_band_edges_on_r²SCAN's_structure_with_the_mean_potentials_aligned": {"r²SCAN": {"valence_band_top_eV": 0.0, "conduction_band_bottom_eV": 4.59}, "HSE06": {"valence_band_top_eV": -0.72, "conduction_band_bottom_eV": 4.99}}, "host_static_permittivity_in_r²SCAN_principal_values": [18.0, 76.2, 76.2], "r²SCAN": {"moments_and_shares": "within VASP's atomic spheres", "by_charge": {"+4": {"nearest_atoms_Å": {"Zr": [2.43, 2.46, 2.85], "O": [2.48, 2.55, 2.58, 2.6, 2.66, 2.69, 2.88, 2.96]}, "largest_move_of_a_host_atom_Å": 1.57, "the_cell's_moment_μB": 0, "highest_filled_orbital": {"eV": 0.04, "percent_on_the_guest": 0}, "lowest_empty_orbital": {"eV": 4.42, "percent_on_the_guest": 0}}, "+2": {"nearest_atoms_Å": {"O": [2.34, 2.36, 2.43, 2.47, 2.66, 2.77, 2.87], "Zr": [2.47, 2.51, 2.58]}, "largest_move_of_a_host_atom_Å": 1.6, "the_cell's_moment_μB": 0, "highest_filled_orbital": {"eV": -0.05, "percent_on_the_guest": 0}, "lowest_empty_orbital": {"eV": 4.61, "percent_on_the_guest": 1}}, "0": {"no_atom_moved_in_this_functional": true, "nearest_atoms_Å": {"O": [2.41, 2.41, 2.41, 2.41, 2.47, 2.47, 2.47, 2.47], "Zr": [2.67, 2.68, 2.68, 2.68]}, "largest_move_of_a_host_atom_Å": 0.46, "the_cell's_moment_μB": 0, "highest_filled_orbital": {"eV": 0.06, "percent_on_the_guest": 6}, "lowest_empty_orbital": {"eV": 4.35, "percent_on_the_guest": 0}}, "-1": {"nearest_atoms_Å": {"O": [2.41, 2.41, 2.41, 2.42, 2.47, 2.47, 2.47, 2.47], "Zr": [2.66, 2.66, 2.67, 2.66]}, "largest_move_of_a_host_atom_Å": 0.45, "the_cell's_moment_μB": 1, "moment_on_the_guest_μB": -0.02, "highest_filled_orbital": {"eV": 4.22, "percent_on_the_guest": 0}, "lowest_empty_orbital": {"eV": 4.63, "percent_on_the_guest": 0}}, "-2": {"is_settled": false, "nearest_atoms_Å": {"O": [2.42, 2.42, 2.43, 2.43, 2.46, 2.46, 2.47, 2.47], "Zr": [2.64, 2.64, 2.64, 2.64]}, "largest_move_of_a_host_atom_Å": 0.44, "the_cell's_moment_μB": 2, "moment_on_the_guest_μB": -0.04, "highest_filled_orbital": {"eV": 4.48, "percent_on_the_guest": 0}, "lowest_empty_orbital": {"eV": 4.79, "percent_on_the_guest": 0}}}}, "HSE06": {"moments_and_shares": "Hirshfeld's and Voronoi's, in our DFT code", "by_charge": {"+4": {"nearest_atoms_Å": {"Zr": [2.44, 2.48, 2.85], "O": [2.5, 2.55, 2.61, 2.61, 2.67, 2.7, 2.9, 2.97, 3.03]}, "largest_move_of_a_host_atom_Å": 1.59, "the_cell's_moment_μB": 0, "highest_filled_orbital": {"eV": 0.02, "percent_on_the_guest": 0}, "lowest_empty_orbital": {"eV": 5.79, "percent_on_the_guest": 2}}, "+2": {"nearest_atoms_Å": {"O": [2.36, 2.38, 2.45, 2.49, 2.67, 2.77, 2.88], "Zr": [2.49, 2.52, 2.59]}, "largest_move_of_a_host_atom_Å": 1.63, "the_cell's_moment_μB": 0, "highest_filled_orbital": {"eV": -0.04, "percent_on_the_guest": 0}, "lowest_empty_orbital": {"eV": 5.77, "percent_on_the_guest": 2}}, "0": {"nearest_atoms_Å": {"O": [2.41, 2.41, 2.41, 2.42, 2.47, 2.47, 2.47, 2.47], "Zr": [2.68, 2.68, 2.68, 2.69]}, "largest_move_of_a_host_atom_Å": 0.47, "the_cell's_moment_μB": 0, "highest_filled_orbital": {"eV": 0.02, "percent_on_the_guest": 4}, "lowest_empty_orbital": {"eV": 5.48, "percent_on_the_guest": 9}}, "-1": {"nearest_atoms_Å": {"O": [2.41, 2.41, 2.41, 2.41, 2.47, 2.47, 2.48, 2.48], "Zr": [2.66, 2.66, 2.67, 2.67]}, "largest_move_of_a_host_atom_Å": 0.45, "the_cell's_moment_μB": 1, "moment_on_the_guest_μB": 0.09, "highest_filled_orbital": {"eV": 4.92, "percent_on_the_guest": 10}, "lowest_empty_orbital": {"eV": 5.74, "percent_on_the_guest": 7}}, "-2": {"is_settled": false, "nearest_atoms_Å": {"O": [2.42, 2.42, 2.42, 2.42, 2.47, 2.47, 2.47, 2.47], "Zr": [2.64, 2.64, 2.64, 2.64]}, "largest_move_of_a_host_atom_Å": 0.44, "the_cell's_moment_μB": 2, "moment_on_the_guest_μB": 0.17, "highest_filled_orbital": {"eV": 5.18, "percent_on_the_guest": 9}, "lowest_empty_orbital": {"eV": 5.92, "percent_on_the_guest": 3}}}}, "DD-RSH-CAM": {"moments_and_shares": "Hirshfeld's and Voronoi's, in our DFT code", "by_charge": {"+4": {"nearest_atoms_Å": {"Zr": [2.45, 2.48, 2.85], "O": [2.5, 2.56, 2.62, 2.63, 2.67, 2.72, 2.91, 2.96, 3.01]}, "largest_move_of_a_host_atom_Å": 1.61, "the_cell's_moment_μB": 0, "highest_filled_orbital": {"eV": -0.01, "percent_on_the_guest": 0}, "lowest_empty_orbital": {"eV": 6.69, "percent_on_the_guest": 2}}, "+2": {"nearest_atoms_Å": {"O": [2.36, 2.39, 2.45, 2.49, 2.68, 2.77, 2.89], "Zr": [2.5, 2.52, 2.59]}, "largest_move_of_a_host_atom_Å": 1.64, "the_cell's_moment_μB": 0, "highest_filled_orbital": {"eV": -0.11, "percent_on_the_guest": 0}, "lowest_empty_orbital": {"eV": 6.68, "percent_on_the_guest": 2}}, "0": {"nearest_atoms_Å": {"O": [2.41, 2.41, 2.41, 2.42, 2.48, 2.48, 2.48, 2.48], "Zr": [2.69, 2.69, 2.69, 2.7]}, "largest_move_of_a_host_atom_Å": 0.47, "the_cell's_moment_μB": 0, "highest_filled_orbital": {"eV": 0.01, "percent_on_the_guest": 5}, "lowest_empty_orbital": {"eV": 6.41, "percent_on_the_guest": 9}}, "-1": {"nearest_atoms_Å": {"O": [2.41, 2.41, 2.42, 2.42, 2.48, 2.48, 2.49, 2.49], "Zr": [2.67, 2.67, 2.67, 2.67]}, "largest_move_of_a_host_atom_Å": 0.46, "the_cell's_moment_μB": 1, "moment_on_the_guest_μB": 0.1, "highest_filled_orbital": {"eV": 5.32, "percent_on_the_guest": 11}, "lowest_empty_orbital": {"eV": 6.62, "percent_on_the_guest": 7}}, "-2": {"is_settled": false, "nearest_atoms_Å": {"O": [2.45, 2.45, 2.45, 2.45, 2.49, 2.49, 2.49, 2.49], "Zr": [2.65, 2.65, 2.66, 2.66]}, "largest_move_of_a_host_atom_Å": 0.5, "the_cell's_moment_μB": 2, "moment_on_the_guest_μB": 0.15, "highest_filled_orbital": {"eV": 5.52, "percent_on_the_guest": 7}, "lowest_empty_orbital": {"eV": 6.88, "percent_on_the_guest": 2}}}}}, "structure": {"host": {"relaxed_in": "r²SCAN", "relaxed_by": "our DFT code", "origin_choice": 2, "cell": {"a": 3.601, "c": 5.227}, "sites": [["Zr", "2a", 0.75, 0.25, 0.75], ["O", "4d", 0.25, 0.25, 0.0532]], "starting_structure": "a calculated one from the Materials Project"}, "defect_in_r²SCAN": {"supercell_vectors_Å": [[3.601, 7.202, -5.227], [3.601, 7.202, 5.227], [7.202, -3.601, -5.227]], "the_16_nearest_atoms_from_the_guest_by_charge_Å": {"+4": [["Zr", 1.75, 1.06, -1.32], ["Zr", -0.74, -1.09, 2.08], ["O", -1.56, 1.87, 0.47], ["O", -2.25, -0.98, 0.69], ["O", 1.37, -0.97, 1.95], ["O", -0.25, 0.91, -2.43], ["O", 1.53, -0.95, -1.96], ["O", -0.29, -2.66, 0.27], ["Zr", -2.5, 0.82, -1.1], ["O", 1.36, 2.48, 0.51], ["O", -0.41, 0.84, 2.81], ["O", -2.14, -0.93, -1.98], ["O", 3.18, 0.6, 0.05], ["Zr", 1.43, -2.84, -1.02], ["Zr", -0.29, 2.75, 1.89], ["Zr", -2.14, -2.69, -0.84]], "+2": [["O", -1.2, 1.86, -0.75], ["O", 1.87, -1.0, -1.05], ["O", -1.84, -1.17, -1.08], ["Zr", 2.22, 0.88, 0.63], ["O", -0.31, 0.83, 2.31], ["Zr", -2.17, 0.86, 0.91], ["Zr", 0.02, -1.22, -2.27], ["O", 1.89, -0.95, 1.61], ["O", -1.97, -1.01, 1.65], ["O", 0.03, -2.8, -0.6], ["O", 0.1, 0.73, -2.93], ["O", 1.74, 2.36, -0.93], ["Zr", -1.8, -2.76, 0.48], ["Zr", 1.8, -2.77, 0.53], ["Zr", -0.14, -0.98, 3.22], ["O", -0.06, -2.7, 2.03]], "0": [["O", 2.23, -0.02, -0.9], ["O", -0.03, -2.23, 0.9], ["O", -2.23, 0.03, -0.91], ["O", 0.02, 2.23, 0.91], ["O", 1.77, 0.04, 1.72], ["O", 0.04, -1.77, -1.72], ["O", -0.04, 1.78, -1.71], ["O", -1.78, -0.04, 1.71], ["Zr", 1.86, -1.92, 0.01], ["Zr", 1.91, 1.87, -0.01], ["Zr", -1.92, -1.87, -0.01], ["Zr", -1.88, 1.92, 0.01], ["Zr", -0.01, 0.01, 2.83], ["Zr", -0.01, 0.0, -2.83], ["O", 1.84, 0.03, -3.61], ["O", 0.03, -1.85, 3.62]], "-1": [["O", -0.03, -2.23, 0.92], ["O", 0.02, 2.22, 0.93], ["O", -2.22, 0.03, -0.94], ["O", 2.23, -0.02, -0.93], ["O", -1.78, -0.04, 1.7], ["O", 1.78, 0.05, 1.71], ["O", -0.04, 1.78, -1.72], ["O", 0.05, -1.78, -1.72], ["Zr", 1.86, -1.91, 0.0], ["Zr", -1.91, -1.86, -0.02], ["Zr", -1.86, 1.91, 0.0], ["Zr", 1.91, 1.86, -0.02], ["Zr", 0.0, 0.01, 2.79], ["Zr", -0.01, 0.0, -2.81], ["O", 0.03, -1.84, 3.6], ["O", -0.03, 1.85, 3.6]], "-2, not settled": [["O", -0.02, -2.23, 0.95], ["O", 0.02, 2.22, 0.96], ["O", -2.22, 0.02, -0.98], ["O", 2.23, -0.02, -0.97], ["O", -1.8, -0.03, 1.68], ["O", 1.8, 0.04, 1.68], ["O", -0.03, 1.8, -1.69], ["O", 0.04, -1.8, -1.7], ["Zr", 1.84, -1.89, 0.0], ["Zr", -1.85, 1.89, 0.0], ["Zr", 1.88, 1.85, -0.01], ["Zr", -1.89, -1.84, -0.01], ["Zr", 0.0, 0.01, 2.76], ["Zr", -0.01, 0.0, -2.78], ["O", 0.03, -1.83, 3.61], ["O", -0.04, 1.84, 3.62]]}}}, "notes": {"on all the methods": ["Charges from +4 to −2 were calculated, in a supercell of 60 atoms whose images lie 9.6 Å apart. There, at one mean-value k-point, away from Γ, VASP relaxed 89 defect structures with PBEsol, and then, with r²SCAN, the best at each charge that the defect held. A relaxation stops, often at its first step in the second functional, once it is predicted to gain under 4 meV more in the first or 8 meV in the second (16 after its first step), and that gain is counted. One that runs out of steps may have up to 50 meV left. The size correction (after Kumagai and Oba) uses a static permittivity of 18 to 76 by axis. Of the structures in PBEsol, 60 began from random places, at charges of +4, +2, 0, −1 and −2, and seven of these came to no usable end. Where PBEsol left other forms near the best there, the lowest few were relaxed in r²SCAN too. Last, four in PBEsol began from the best structure of a nearby charge. That stage, with its finds carried to nearby charges, lowered the first supercell's own state by 0.25 eV at +4, 0.17 eV at +3, 0.10 eV at +2 and 0.23 eV at +1. Since the first supercell's size can decide between close structures, one more of them, at a charge of −2, was relaxed in r²SCAN in a larger one too. No clearly lower state came of that.", "Only its likeliest places and some random ones were calculated, so a lower one may have been missed.", "A guest that takes a host atom's site, and leaves that atom between the others, can count as this defect too, but the search often misses such forms. The values aren't compared with those of the two as separate defects, which may cost less.", "Only the nearest neighbours are listed, so longer bonds may be left out.", "Every value leaves out spin–orbit coupling, which in r²SCAN hardly changes the host's gap.", "The host was relaxed with its symmetry kept. On a coarser k-mesh that both codes took, VASP's gap with the supercell's PAW files differs from our DFT code's in HSE06 by +0.002 eV (+0.0%), and in DD-RSH-CAM by +0.007 eV (+0.1%).", "DD-RSH-CAM's share of exact exchange comes from the electronic permittivity in r²SCAN, and wasn't made self-consistent. Fitted to the screening in the random-phase approximation on r²SCAN's bands, its inverse range is 1.49 Å⁻¹.", "The search can still miss a lower structure. In 91 settled defects of a random sample, twelve further random starting structures at each charge that they held lowered the least energy at some Fermi level by over 0.1 eV in 11, in r²SCAN's first supercell. The median of those falls was 0.4 eV (17% of the gap), and the largest 1.9 eV. Counting unstable charges too, 27 of 424 states fell by over 0.1 eV. This record's values include no such further random structures.", "At a charge of +4, +3, +2 and +1, the stage with random starts replaced the search's earlier state, for a gain of under 0.5 eV. That earlier state didn't go on to any larger supercell or hybrid, where it could be the lower. ", "To scale any error here, 0.1 eV is 1.8% of this crystal's gap in HSE06. The tests and other runs of ours that the methods' notes cite mostly used earlier builds of the programs."], "on r²SCAN": ["Where this defect is positive or negative, the Ar atom itself probably stays neutral, and the carriers lie mostly on the host's atoms, so those levels aren't Ar's own. It wasn't tested whether the same distortion would hold them without the Ar, and no barrier to it was calculated.", "Aligned by the mean electrostatic potential, HSE06's valence-band top lies 0.72 eV below r²SCAN's, and its conduction-band bottom 0.40 eV above r²SCAN's, whose gap is 4.59 eV with the supercell's settings. Unless it is said below, a deep level stays put while those edges move, so its depth changes by that edge's shift.", "With r²SCAN, VASP also relaxed the states that are stable or nearly so in a larger supercell, of 144 atoms whose images lie 12.7 Å apart, and corrected them likewise. That changed their energies by −0.07 eV at +4, −0.25 eV at +3, −0.33 eV at +2, −0.14 eV at +1, −0.07 eV at 0, +0.04 eV at −1 and −0.05 eV at −2. The results include those changes, while the structures and the relaxation that follows a capture are the first cell's. Any other charge takes the change of the nearest one that was repeated. Counting from the valence-band top, the first cell alone gave (+4/+2) at 1.61 eV; (+2/0) at 1.98 eV; (0/−1) at 5.05 eV; (−1/−2) at 5.44 eV. Not all of that is settled. A still larger cell might move (+4/+2), (+2/0) and (0/−1) by up to as much again, either way.", "The level (+4/+2) takes more than one electron at once (negative U), and there the charge +3 lies 0.49 eV higher. The level (+2/0) takes more than one electron at once (negative U), and there the charge +1 lies 0.67 eV higher.", "At a charge of 0, it has 8 O at 2.41 to 2.47 Å and 6 Zr at 2.67 to 2.83 Å. At a charge of −1, with one unpaired electron and 77% of the atoms' spin on four Zr, it has 8 O at 2.41 to 2.47 Å and 6 Zr at 2.66 to 2.81 Å. At a charge of +2, it has 6 O at 2.34 to 2.77 Å and 3 Zr at 2.47 to 2.58 Å, and one O atom has moved 1.6 Å away from it, and two O have formed a bond of 1.46 Å. At a charge of −2, with two unpaired electrons and 83% of the atoms' spin on six Zr, it has 8 O at 2.42 to 2.47 Å and 6 Zr at 2.64 to 2.78 Å. At a charge of +4, it has 3 Zr at 2.43 to 2.85 Å and 8 O at 2.48 to 2.96 Å, and 2 O atoms have moved 1.3 to 1.6 Å off their sites, and two O have formed a bond of 1.47 Å.", "At a charge of +4 the defect can capture an electron from the conduction-band bottom, which frees 3.74 eV. The atoms then move, by 4.8 amu^½ Å in mass-weighted distance. Any error in HSE06's gap passes into these energies. This capture is at the level (+4/+3), 1.97 eV above the valence-band top and 3.74 eV below the conduction-band bottom. That isn't among the levels above, since the state at a charge of +3 misses being stable by 0.49 eV where it comes nearest. In that state, with one unpaired electron and 86% of the atoms' spin on two O, it has 8 O at 2.42 to 2.93 Å and 3 Zr at 2.45 to 2.64 Å, and one O atom has moved 1.7 Å away from it, and two O have formed a bond of 1.47 Å. With the atoms held, the captured electron's level lies near its band as the supercell's own run has that, which needn't be at the edge from which these energies count. So it may be mixed with that band's states, which would weaken the forces, and the relaxation energy, the phonons' energy, the Huang–Rhys factor, the barrier and any emission aren't settled. In our tests of an earlier version of this method in GaN, emission peaks were 0.15 to 0.9 eV too low, or 4 to 26% of its gap.", "At a charge of −2 the last electron lies on the host, is repelled by the defect, and is bound by less than the conduction-band bottom moves from r²SCAN to HSE06, so that charge isn't counted. Whether a charge more negative than −1 is stable isn't known, since that turns on an energy that this method can't give.", "These numbers aren't settled, and are only for information. With the Fermi level at the valence-band top, the formation energy came out at 17.95 eV at a charge of −2. Counted from the valence-band top, the runs put the level (−1/−2) at 5.35 eV.", "The size correction reaches 1.7 eV in the first supercell, so the energy at a charge of +4 is less sure. HSE06 often makes so wide a gap too narrow, by a few tenths of an eV or, in the widest, by over 2 eV, so levels may lie further from one edge or both than is given, and one just inside the true gap may be missed. The edges' error also passes into the formation energies of charged states, and of those with a shallow or localised carrier.", "At a charge of +4 or +2, some of the holes are in a bond between the host's own O atoms. In r²SCAN the lowest such bond that we found in the perfect crystal, calculated likewise, has its own level (+2/0) 1.22 eV above the valence-band top. To move two of the defect's holes into one far away would cost 0.53 eV at +4 and 1.80 eV at +2. The perfect crystal wasn't tried with several such bonds, which may attract each other, so a level at which a second one forms may still be the host's.", "The chemical potentials rest on energies at 0 K in r²SCAN, by our DFT code, of the elements, the host and any competing phases, each relaxed within its symmetry and searched for lower magnetic states in small cells. Those phases were picked from lists of known and predicted crystals by earlier calculations and learned potentials' estimates, so one may have been missed. Unmeasured cells that seem to be only the host with a little of the guest weren't counted.", "Between the charges +4 and +2 this Ar's Bader charge changes by only 0.02 e, so the carriers that make that difference probably lie mostly on the host's atoms.", "Between the charges +2 and 0 this Ar's Bader charge changes by only 0.04 e, so the carriers that make that difference probably lie mostly on the host's atoms.", "Between the charges 0 and −1 this Ar's Bader charge changes by only 0.08 e, so the carriers that make that difference probably lie mostly on the host's atoms.", "Between the charges −1 and −2 this Ar's Bader charge changes by only 0.07 e, so the carriers that make that difference probably lie mostly on the host's atoms."], "on HSE06": ["Where this defect is positive, the Ar atom itself probably stays neutral, and the carriers lie mostly on the host's atoms, so those levels aren't Ar's own. It wasn't tested whether the same distortion would hold them without the Ar, and no barrier to it was calculated.", "Our DFT code then relaxed the perfect cell and seven of the defect's structures in HSE06, on the same lattice. The perfect cell's atoms moved by up to 0.02 Å, which gained 0.02 eV, and the defect's structures were given the same moves beforehand. The valence-band top and the gap of 5.71 eV are HSE06's by our DFT code for the crystal's own cell, whose atoms were relaxed likewise, but on a k-mesh and with its symmetry kept. That hardly changed the gap.", "A charge of −2 isn't counted, since in r²SCAN the last carrier at −2 lies on the host, and is repelled by the defect.", "At each structure's end our DFT code searched for a lower electronic state, with the net spin free. The atoms were held in that search, so it can miss a state that is lower only once they have moved. For the states that count it found none more than 0.03 eV lower.", "With r²SCAN, VASP also relaxed the states that are stable or nearly so in a larger supercell, of 144 atoms whose images lie 12.7 Å apart, and corrected them likewise. That changed their energies by −0.07 eV at +4, −0.25 eV at +3, −0.33 eV at +2, −0.14 eV at +1, −0.07 eV at 0, +0.04 eV at −1 and −0.05 eV at −2. HSE06 wasn't run in that cell, and its energies at those charges are given the same changes. A still larger cell might move a level by up to as much again, either way. Any other charge takes the change of the nearest one that was repeated.", "As the Fermi level rises through the gap, the defect's charge seems to go from +4 to +2, then 0, then −1, then −2. (+4/+2) lies 1.60 eV above the valence-band top and 4.11 eV below the conduction-band bottom. It takes more than one electron at once (negative U), and there the charge +3 lies 0.66 eV higher. (+2/0) lies 2.26 eV above the valence-band top and 3.45 eV below the conduction-band bottom. It takes more than one electron at once (negative U), and there the charge +1 lies 0.74 eV higher. (0/−1) lies 5.35 eV above the valence-band top and 0.36 eV below the conduction-band bottom. (−1/−2) isn't settled, and came out 5.53 eV above the valence-band top and 0.18 eV below the conduction-band bottom.", "Counting from the valence-band top, the study from r²SCAN's energies, in the same gap, has (+4/+2) at 1.48 eV; (+2/0) at 2.12 eV; (0/−1) at 5.15 eV; (−1/−2) at 5.35 eV. Not all of that study's levels are settled.", "At a charge of 0, it has 8 O at 2.41 to 2.47 Å and 6 Zr at 2.68 to 2.84 Å. At a charge of −1, with one unpaired electron and 77% of the atoms' spin on four Zr and one Ar, it has 8 O at 2.41 to 2.48 Å and 6 Zr at 2.66 to 2.83 Å. At a charge of +2, it has 7 O at 2.36 to 2.88 Å and 3 Zr at 2.49 to 2.59 Å, and one O atom has moved 1.6 Å away from it, and two O have formed a bond of 1.41 Å. At a charge of −2, with two unpaired electrons and 80% of the atoms' spin on six Zr and one Ar, it has 8 O at 2.42 to 2.47 Å and 6 Zr at 2.64 to 2.79 Å. At a charge of +4, it has 3 Zr at 2.44 to 2.85 Å and 8 O at 2.50 to 2.97 Å, and 2 O atoms have moved 1.3 to 1.6 Å away from it, and two O have formed a bond of 1.42 Å.", "The defect's own relaxation in HSE06 gained 0.10 eV at +4, 0.08 eV at +3, 0.07 eV at +2, 0.06 eV at +1, 0.02 eV at 0, 0.02 eV at −1 and 0.02 eV at −2.", "At a charge of −1 the defect can capture a hole from the valence-band top, which frees 5.35 eV. The atoms then move, by 0.6 amu^½ Å in mass-weighted distance, and give 0.45 eV to phonons, so the emission peaks at 4.90 eV. Of that relaxation, 0.35 eV is the correction for the cell's size, mostly for the ions' polarisation beyond it. The motion and its forces are only those within the cell. By the forces that set off that motion, the phonons' mean energy is 75 meV, and so the Huang–Rhys factor is 6.0. That makes the band 0.43 eV wide at half its height in the cold, and 0.46 eV at 300 K. The two states' parabolas cross 13.4 eV up, which is the classical barrier to capture without light. Any error in HSE06's gap passes into these energies. Stiff modes rule the phonons' mean energy, so the Huang–Rhys factor is a lower bound. This hybrid's light, as it's calculated here, wasn't checked against measurement.", "That near the conduction-band bottom, and at so high a charge, (−1/−2) may not lie in the gap at all, given the error of the correction for the cell's size.", "HSE06 often makes so wide a gap too narrow, by a few tenths of an eV or, in the widest, by over 2 eV, so levels may lie further from one edge or both than is given, and one just inside the true gap may be missed.", "At a charge of +4 or +2, some of the holes are in a bond between the host's own O atoms. In HSE06 the lowest such bond that we found in the perfect crystal, calculated likewise, has its own level (+2/0) 1.36 eV above the valence-band top. To move two of the defect's holes into one far away would cost 0.48 eV at +4 and 1.80 eV at +2. The perfect crystal wasn't tried with several such bonds, which may attract each other, so a level at which a second one forms may still be the host's."], "on DD-RSH-CAM": ["Where this defect is positive, the Ar atom itself probably stays neutral, and the carriers lie mostly on the host's atoms, so those levels aren't Ar's own. It wasn't tested whether the same distortion would hold them without the Ar, and no barrier to it was calculated.", "Our DFT code then relaxed the perfect cell and seven of the defect's structures in DD-RSH-CAM, on the same lattice. The perfect cell's atoms moved by up to 0.03 Å, which gained 0.08 eV, and the defect's structures were given the same moves beforehand. The valence-band top and the gap of 6.64 eV are DD-RSH-CAM's by our DFT code for the crystal's own cell, whose atoms were relaxed likewise, but on a k-mesh and with its symmetry kept. That widened the gap by 0.03 eV. DD-RSH-CAM's share of exact exchange falls from 100% at short range to 20% at long range, which is the inverse of the crystal's electronic permittivity, and is half way between at 0.3 Å. Where a band edge is made of d levels whose shell isn't full, DD-RSH-CAM's gap can be far too wide: by 1 to 3 eV in the monoxides from MnO to NiO (Liu et al., 2020, J. Phys.: Condens. Matter 32, 015502). In our tests it is 0.7 eV too wide in TiO₂, whose shell is empty, and in LiCoO₂, whose cobalt has no moment, it is 6.5 eV where HSE06 gives 4.2.", "A charge of −2 isn't counted, since in r²SCAN the last carrier at −2 lies on the host, and is repelled by the defect.", "At each structure's end our DFT code searched for a lower electronic state, with the net spin free. The atoms were held in that search, so it can miss a state that is lower only once they have moved. For the states that count it found none more than 0.03 eV lower.", "With r²SCAN, VASP also relaxed the states that are stable or nearly so in a larger supercell, of 144 atoms whose images lie 12.7 Å apart, and corrected them likewise. That changed their energies by −0.07 eV at +4, −0.25 eV at +3, −0.33 eV at +2, −0.14 eV at +1, −0.07 eV at 0, +0.04 eV at −1 and −0.05 eV at −2. DD-RSH-CAM wasn't run in that cell, and its energies at those charges are given the same changes. A still larger cell might move a level by up to as much again, either way. Any other charge takes the change of the nearest one that was repeated.", "As the Fermi level rises through the gap, the defect's charge seems to go from +4 to +2, then 0, then −1, then −2. (+4/+2) lies 2.21 eV above the valence-band top and 4.43 eV below the conduction-band bottom. It takes more than one electron at once (negative U), and there the charge +3 lies 0.60 eV higher. (+2/0) lies 2.91 eV above the valence-band top and 3.73 eV below the conduction-band bottom. It takes more than one electron at once (negative U), and there the charge +1 lies 0.65 eV higher. (0/−1) lies 6.00 eV above the valence-band top and 0.64 eV below the conduction-band bottom. (−1/−2) isn't settled, and came out 6.09 eV above the valence-band top and 0.54 eV below the conduction-band bottom.", "Counting from the valence-band top, the study from r²SCAN's energies, in HSE06's gap of 5.7 eV, has (+4/+2) at 1.48 eV; (+2/0) at 2.12 eV; (0/−1) at 5.15 eV; (−1/−2) at 5.35 eV. That puts (+4/+2) 4.23 eV, (+2/0) 3.59 eV, (0/−1) 0.56 eV and (−1/−2) 0.36 eV below HSE06's conduction-band bottom. Not all of that study's levels are settled.", "At a charge of 0, it has 8 O at 2.41 to 2.48 Å and 6 Zr at 2.69 to 2.85 Å. At a charge of −1, with one unpaired electron and 78% of the atoms' spin on four Zr and one Ar, it has 8 O at 2.41 to 2.49 Å and 6 Zr at 2.67 to 2.84 Å. At a charge of +2, it has 6 O at 2.36 to 2.77 Å and 3 Zr at 2.50 to 2.59 Å, and one O atom has moved 1.6 Å away from it, and two O have formed a bond of 1.40 Å. At a charge of −2, with two unpaired electrons and 72% of the atoms' spin on four Zr and one Ar, it has 8 O at 2.45 to 2.49 Å and 6 Zr at 2.65 to 2.86 Å. At a charge of +4, it has 3 Zr at 2.45 to 2.85 Å and 8 O at 2.50 to 2.96 Å, and 2 O atoms have moved 1.3 to 1.6 Å away from it, and two O have formed a bond of 1.41 Å.", "The defect's own relaxation in DD-RSH-CAM gained 0.20 eV at +4, 0.17 eV at +3, 0.16 eV at +2, 0.15 eV at +1, 0.06 eV at 0, 0.06 eV at −1 and 0.12 eV at −2.", "At a charge of −1 the defect can capture a hole from the valence-band top, which frees 6.00 eV. The atoms then move, by 0.7 amu^½ Å in mass-weighted distance, and give 0.46 eV to phonons, so the emission peaks at 5.54 eV. Of that relaxation, 0.36 eV is the correction for the cell's size, mostly for the ions' polarisation beyond it. The motion and its forces are only those within the cell. By the forces that set off that motion, the phonons' mean energy is 78 meV, and so the Huang–Rhys factor is 5.9. That makes the band 0.45 eV wide at half its height in the cold, and 0.47 eV at 300 K. The two states' parabolas cross 16.7 eV up, which is the classical barrier to capture without light. Any error in DD-RSH-CAM's gap passes into these energies. Stiff modes rule the phonons' mean energy, so the Huang–Rhys factor is a lower bound. This hybrid's light, as it's calculated here, wasn't checked against measurement.", "At a charge of +4 or +2, some of the holes are in a bond between the host's own O atoms. In DD-RSH-CAM the lowest such bond that we found in the perfect crystal, calculated likewise, has its own level (+2/0) 1.98 eV above the valence-band top. To move two of the defect's holes into one far away would cost 0.46 eV at +4 and 1.85 eV at +2. The perfect crystal wasn't tried with several such bonds, which may attract each other, so a level at which a second one forms may still be the host's."]}, "run_times": ["HSE06 single point, with a search for lower states, in our DFT code, 2 runs (60 to 61 atoms): 186 to 277 s each on 8 vCPUs (AMD EPYC, Intel Xeon).", "HSE06 relaxation, with a search for lower states, in our DFT code, 8 runs (60 to 61 atoms): 112 to 1,116 s each on 8 vCPUs (AMD EPYC, Intel Xeon).", "HSE06 band edges of the host in our DFT code (6 atoms): 7 s on 16 vCPUs (AMD EPYC).", "HSE06 relaxation of the host's own cell in our DFT code (6 atoms): 18 s on 8 vCPUs (AMD EPYC).", "HSE06 band edges of the host in our DFT code (6 atoms): 16 s on 8 vCPUs (AMD EPYC).", "DD-RSH-CAM single point, with a search for lower states, in our DFT code, 2 runs (60 to 61 atoms): 246 to 276 s each on 8 vCPUs (AMD EPYC, Intel Xeon).", "DD-RSH-CAM relaxation, with a search for lower states, in our DFT code, 9 runs (60 to 61 atoms): 160 to 4,271 s each on 8 vCPUs (AMD EPYC, Intel Xeon).", "DD-RSH-CAM band edges of the host in our DFT code (6 atoms): 8 s on 16 vCPUs (AMD EPYC).", "DD-RSH-CAM relaxation of the host's own cell in our DFT code (6 atoms): 31 s on 8 vCPUs (Intel Xeon).", "DD-RSH-CAM band edges of the host in our DFT code (6 atoms): 13 s on 8 vCPUs (AMD EPYC).", "HSE06 single point of a reference in our DFT code (1 atoms): 6 s on 8 vCPUs (AMD EPYC).", "r²SCAN single point, with a search for lower states, in our DFT code, 6 runs (60 to 61 atoms): 42 to 471 s each on 8 vCPUs (Intel Xeon).", "r²SCAN single point of a reference in our DFT code (1 atoms): 6 s on 8 vCPUs (Intel Xeon).", "G₀W₀ of the host in our DFT code (6 atoms): 6 s on 16 vCPUs (AMD EPYC).", "G₀W₀ of a doped supercell in our DFT code, 3 runs (61 atoms): 41 to 116 s each on 16 vCPUs (Intel Xeon)."]}